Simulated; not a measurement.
{"formula": "Sr3LaCr2Mo2O12", "space_group": "Pm", "property": "band gap and magnetic moments under pressure", "method": {"name": "r²SCAN+U (U = 1 eV on Cr and 2.7 eV on Mo), from cells of slightly less and more volume with the shape and atoms relaxed, at 0 K", "program": "dft", "known_error": "In our tests of r²SCAN on nine mostly stiff crystals without moments, the gap's dE/d ln V was on average 1.0 eV from the measured one and its dE/dP 7 meV per GPa, though a soft crystal's error per GPa can be many times that, and those tests say nothing of a magnet's slopes."}, "notes": ["The remaining notes are on the crystal's structure and ground state.", "The gap in r²SCAN+U may be too narrow, but a U on Mo or W can also open a gap in a crystal that is really a metal.", "r²SCAN+U can choose the wrong magnetic order, or give one to a crystal that really has none."], "caution": "Some of these results are doubtful; see the notes after them.", "structure": {"cell": {"a": 5.616, "b": 5.566, "c": 7.787, "beta": 90.37}, "sites": [["Sr", "1a", 0, 0, 0], ["Sr", "1a", 0.0051, 0, 0.497], ["Sr", "1b", 0.4949, 0.5, 0.499], ["La", "1b", 0.5036, 0.5, 0.0006], ["Cr", "1a", 0.5002, 0, 0.2483], ["Cr", "1b", 1.0001, 0.5, 0.7491], ["Mo", "1a", 0.4987, 0, 0.7469], ["Mo", "1b", 1.0013, 0.5, 0.2511], ["O", "1a", 0.4535, 0, 0.994], ["O", "1a", 0.5491, 0, 0.5062], ["O", "1b", 0.0713, 0.5, 0.9954], ["O", "1b", 0.9412, 0.5, 0.5038], ["O", "2c", 0.251, 0.2509, 0.7239], ["O", "2c", 0.2564, 0.249, 0.2719], ["O", "2c", 0.7419, 0.2516, 0.2174], ["O", "2c", 0.7448, 0.2557, 0.7851]], "relaxed_in": "r²SCAN+U (U = 1 eV on Cr and 2.7 eV on Mo)", "starting_structure": "a calculated one from the Materials Project"}, "values": {"gap_slope_with_pressure_meV_per_GPa": null, "gap_slope_with_log_volume_eV": null, "least_direct_gap_slope_with_log_volume_eV": null, "log_moment_slope_with_log_volume": null, "hydrostatic_bulk_modulus_GPa": null}, "ground_state": {"method": "r²SCAN+U", "program": "dft", "energy_above_hull_meV_per_atom": 15, "band_gap_eV": 0.45, "magnetic_order": "ferrimagnetic"}, "notes_on_the_results": {"notes": ["Under pressure the cell's shape doesn't follow smoothly, so the numbers that follow may be far off, and don't count as results. With 2% less and more volume (steps of 0.02 in ln V), and the shape and atoms relaxed, in the same magnetic order, the pressure changes by +6.23 and −7.02 GPa, which is a bulk modulus of 331 GPa. Each 1% of volume changes a by 0.94%, b by 0.53% and c by −0.47%, and the angles too. The r²SCAN+U gap changes by +53 meV when squeezed and by +64 meV when stretched. Those make no single slope. The squeezed side alone gives a dE/d ln V of −2.63 eV and the stretched side 3.21, and neither counts as a result. The least direct gap is given no slope, since the cell folds the bands of a smaller one. The integral of the spin density's size, which is 0.44 μB per atom, changes by −1.21% when squeezed and by +1.07% when stretched, so d ln m/d ln V is 0.57. The net moment doesn't change.", "Its elastic constants didn't settle whether the structure is mechanically stable, and these results are for it with its symmetry kept."]}, "run_times": {"this_property": ["r²SCAN+U relaxation in a fixed cell, 9 runs (20 atoms, 150 k-points, spin-polarised): from 1.8 min (5 steps) to 5.8 min (11 steps) on 16 vCPUs (AMD EPYC), summing to 28 min.", "r²SCAN+U single point with band energies, 3 runs (20 atoms, 150 k-points, spin-polarised): from 49 s (bands at 48 k-points) to 70 s (bands at 60 k-points) on 16 vCPUs (AMD EPYC), summing to 2.9 min.", "Together these used 8.2 vCPU-hours."]}}